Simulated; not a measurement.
{"subject": "Diffusion of one W adatom on Ge(100)-(2×1), with one H on each dimer atom", "series": ["Adatoms on Ge(100)-(2×1), with one H on each dimer atom, in which the adatom changes"], "substrate": "The cell has Ge₅₆H₂₄ and one adatom, in 11.31 × 11.31 Å at 90°, and is 26.2 Å high. The slab was cut from the bulk crystal, with 7 atomic layers and an H-capped back. The lowest 2 layers and their H are held. Its lattice constants are r²SCAN+rVV10's. The clean slab was relaxed in each semilocal method, also from one random shake, which found nothing lower by over 0.02 eV.", "method": {"r²SCAN+rVV10": "Plane-wave PAW in the DFT code, with a cutoff of 510 eV (the middle of a smooth one), 2 × 2 k-points shifted off Γ, Gaussian smearing of 0.01 eV extrapolated to zero, and a dipole correction. Spin is collinear, with a free moment. Each site and saddle is converged to 0.03 eV/Å on DFT's own forces, and each saddle's DFT curvature along its path is negative or nearly zero, unless a doubt says otherwise. Forces had an SCF tolerance of 1e-6 eV an atom, which is looser than the default. Each energy had the default, and the program's search for lower electronic states.", "rev-vdW-DF2": "Converged in the same way in the same cell, with a cutoff of 510 eV. Its points began at r²SCAN+rVV10's, and it had no search of its own for other sites or paths.", "PBEsol": "Converged in the same way in the same cell, with a cutoff of 510 eV. Its points began at r²SCAN+rVV10's, and it had no search of its own for other sites or paths.", "HSE06+D3(BJ)": "Single points on r²SCAN+rVV10's structures, at 510 eV, with the search for lower electronic states. D3 has its published weights, under which its coefficients can jump along a path, so the barriers are HSE06's without it. Only each route's highest saddle was repeated.", "search": "The learned potential PET-MAD-S v1.6.0, corrected to this case's 638 r²SCAN+rVV10 points, proposed the structures. From 16 unlike places it found 40 sites and traced 155 paths between sites. Exchange with the surface's atoms isn't covered. Every energy here is DFT's, but which sites a saddle joins, and the stability of each point in other directions, rest on that corrected potential. Two uncorrected potentials also relaxed starts on and between the surface's caps. DFT tried 1 proposal of theirs, which gave no site under the lowest until then. Routes that stop at a minimum beneath the surface weren't sought.", "left_out": "The energies have no zero-point or thermal part, and no spin–orbit coupling. The cell is neutral, and the surface has no defects but those named."}, "known_errors": ["Against 87 measured barriers on flat faces, mostly of metals, r²SCAN+rVV10's median error is 26% (0.08 eV), more often too high than too low, which misses our mark of 20%. Between cases that share an adatom or a substrate and differ by over 0.1 eV, it has the right order in 169 of 186 pairs, with a mean error of 47% of the mean difference. The measurements have errors too, and those of different laboratories sometimes differ severalfold. Only 9 of them aren't on metals (Ge(001), Si(001), TiO2(110), graphene), and there the median error is 31% (0.09 eV), or 26% in PBEsol.", "Against 26 measured adsorption energies of metal atoms, nearly all on metals, r²SCAN+rVV10's median error is 26% (0.53 eV; always guessing the measured median gives 15%), and it binds too strongly in 21. That misses our mark of 10%.", "A harder search from other starts, begun on another potential, was made for 19 random cases of this sort (4 slower ones, on the less symmetric faces above all, had not ended, and may do worse). It changed 1 of 18 barriers by over 0.03 eV (+0.12 eV), and 3 more had a value in only one of the searches. Rearranged structures are only met by chance, and it met one over 0.1 eV below the usual search's lowest in 4 of those cases. In one its lowest site was 0.1 eV (3%) lower.", "Thicker or wider slabs of this sort weren't tried with an adatom."], "meanings": "An adsorption energy is from the clean slab and the free atom, and is negative where the atom binds. A barrier for hopping is the highest saddle on the lowest route that was found from the adatom's lowest site to a copy of it, less that site's energy. A structure counts as rearranged, and not as a site, if an atom of the slab has left its place, or if the adatom lies over 2 Å below where it would touch the slab from above (by covalent radii). Hydrogen isn't counted in that height, and at a site the hydrogens may have turned, and one may have left its atom, by up to 4.2 Å.", "doubts": ["Some of these results are doubtful; see the notes after them."], "energies_eV": {"adsorption energy": {"r²SCAN+rVV10": -4.176, "rev-vdW-DF2": -5.161, "PBEsol": -5.471, "HSE06+D3(BJ)": -4.087}, "adsorption energy in the rearranged structure": {"r²SCAN+rVV10": -5.074}}, "not_found": ["r²SCAN+rVV10 has no barrier for hopping in the easiest direction, as it didn't converge on the starting site."], "agreement_between_methods": ["The adsorption energy spans 1.384 eV among these 4 methods, or 29% of their mean size.", "They agree on the sign of each energy that more than one of them gives."], "sites_and_saddles_in_r²SCAN+rVV10": {"lowest site": {"nearest_neighbours_A": "1 H at 1.72, 1 Ge at 2.43, 1 Ge at 2.46, 1 Ge at 2.49, 1 Ge at 2.56, 1 Ge at 2.61, 1 Ge at 2.79, 1 Ge at 2.84", "height_over_the_clean_slab's_outermost_atom_A": -1.47, "most_displaced_atom_of_the_slab": "H, by 2.92 Å, with its neighbours 1 W at 1.72 Å", "adatom's_Bader_charge_e": 0.71, "adatom's_Hirshfeld_moment_muB": 0.0, "highest_filled_and_lowest_empty_level_at_the_sampled_k_points_from_the_vacuum_eV": {"r²SCAN+rVV10": [-4.92, -4.02], "HSE06+D3(BJ)": [-5.08, -3.81]}, "atoms_around_the_adatom_A": "W 0.00 0.00 0.00; H 0.16 -0.53 1.63; Ge -1.79 0.92 -1.37; Ge -0.04 2.46 0.10; Ge 2.48 -0.02 0.23; Ge 1.26 -1.81 -1.30; Ge -2.28 -1.02 0.78; Ge -0.07 -0.27 -2.78; Ge -0.54 -2.79 0.16; H -1.25 3.36 0.46; H 3.35 -1.00 1.06; H 0.15 -3.39 1.39"}, "other site 1": {"energy_over_the_lowest_site_eV": 0.113, "nearest_neighbours_A": "1 H at 1.71, 1 Ge at 2.41, 1 Ge at 2.46, 1 Ge at 2.50, 1 Ge at 2.55, 1 Ge at 2.58, 1 Ge at 2.84", "height_over_the_clean_slab's_outermost_atom_A": -1.45, "most_displaced_atom_of_the_slab": "H, by 3.04 Å, with its neighbours 1 W at 1.71 Å", "adatom's_Bader_charge_e": 0.77, "adatom's_Hirshfeld_moment_muB": 0.0, "highest_filled_and_lowest_empty_level_at_the_sampled_k_points_from_the_vacuum_eV": {"r²SCAN+rVV10": [-5.04, -4.12]}, "atoms_around_the_adatom_A": "W 0.00 0.00 0.00; H -0.07 0.25 1.69; Ge -1.05 1.65 -1.40; Ge -2.45 -0.10 0.12; Ge 0.13 -2.48 0.20; Ge 1.92 -1.10 -1.28; Ge 1.21 2.24 0.43; Ge 0.33 0.06 -2.82; Ge 3.00 0.39 0.53; H 1.02 2.90 1.80; H -3.35 1.03 0.70; H 1.21 -3.37 0.89"}, "other site 2": {"energy_over_the_lowest_site_eV": 0.431, "nearest_neighbours_A": "1 H at 1.70, 1 H at 1.87, 1 Ge at 2.35, 1 Ge at 2.52, 1 Ge at 2.59, 1 Ge at 2.62, 1 Ge at 2.66", "height_over_the_clean_slab's_outermost_atom_A": -1.35, "most_displaced_atom_of_the_slab": "H, by 2.52 Å, with its neighbours 1 W at 1.70 Å", "adatom's_Bader_charge_e": 0.85, "adatom's_Hirshfeld_moment_muB": 0.0, "highest_filled_and_lowest_empty_level_at_the_sampled_k_points_from_the_vacuum_eV": {"r²SCAN+rVV10": [-5.1, -4.03]}, "atoms_around_the_adatom_A": "W 0.00 0.00 0.00; H -0.46 0.14 1.63; H -0.03 -1.56 1.03; Ge 0.42 2.30 -0.27; Ge 2.52 -0.08 0.09; Ge -1.75 1.25 -1.45; Ge 1.24 -1.72 -1.54; Ge -2.63 -0.41 0.13; Ge -0.16 -0.14 -2.86; Ge 0.36 -3.12 0.27; H -3.47 0.39 1.15; H 3.43 -1.22 0.65"}, "other site 3": {"energy_over_the_lowest_site_eV": 0.685, "nearest_neighbours_A": "1 H at 1.71, 1 H at 1.84, 1 Ge at 2.41, 1 Ge at 2.48, 1 Ge at 2.51, 1 Ge at 2.61, 1 Ge at 2.84, 1 Ge at 2.87", "height_over_the_clean_slab's_outermost_atom_A": -1.33, "most_displaced_atom_of_the_slab": "H, by 2.65 Å, with its neighbours 1 W at 1.71 Å", "adatom's_Bader_charge_e": 0.79, "adatom's_Hirshfeld_moment_muB": 0.84, "cell's_moment_muB": 2.0, "highest_filled_and_lowest_empty_level_at_the_sampled_k_points_from_the_vacuum_eV": {"r²SCAN+rVV10": [-4.6, -4.28]}, "atoms_around_the_adatom_A": "W 0.00 0.00 0.00; H 0.16 0.38 1.66; H -0.15 -1.50 1.06; Ge -2.36 -0.48 -0.10; Ge -1.41 1.29 -1.59; Ge 1.04 2.26 0.30; Ge 1.72 -1.49 -1.28; Ge 2.81 0.40 0.00; Ge 0.31 -0.02 -2.85; Ge 0.60 -2.96 0.39; H 1.31 2.89 1.68; H 3.44 -0.15 1.29"}, "rearranged structure": {"energy_over_the_lowest_site_eV": -0.898, "place": "beneath the surface", "nearest_neighbours_A": "2 H at 1.71, 2 Ge at 2.50, 4 Ge at 2.78, 2 Ge at 2.81", "height_over_the_clean_slab's_outermost_atom_A": -2.28, "most_displaced_atom_of_the_slab": "H, by 2.45 Å, with its neighbours 1 W at 1.71 Å", "adatom's_Bader_charge_e": 0.67, "adatom's_Hirshfeld_moment_muB": 0.0, "highest_filled_and_lowest_empty_level_at_the_sampled_k_points_from_the_vacuum_eV": {"r²SCAN+rVV10": [-5.16, -3.74]}, "atoms_around_the_adatom_A": "W 0.00 0.00 0.00; H 0.88 0.88 1.16; H -0.88 -0.88 1.16; Ge -1.50 1.50 1.34; Ge 1.50 -1.50 1.34; Ge -2.75 -0.02 -0.34; Ge 0.02 2.75 -0.34; Ge 2.75 0.02 -0.34; Ge -0.02 -2.76 -0.34; Ge 1.44 1.44 -1.94; Ge -1.44 -1.44 -1.94; Ge 0.00 0.00 -3.30"}}, "clean_surface": {"band_edges_on_a_Γ_centred_2x2_mesh_from_the_vacuum_eV": {"r²SCAN+rVV10": [-4.9, -3.54], "HSE06+D3(BJ)": [-5.07, -3.34]}, "the_same_at_the_k_points_of_the_adatom's_runs,_which_can_miss_the_edges": {"r²SCAN+rVV10": [-4.93, -3.54], "HSE06+D3(BJ)": [-5.11, -3.32]}}, "free_atom": {"moment_muB": {"r²SCAN+rVV10": 6.0, "rev-vdW-DF2": 6.0, "PBEsol": 6.0, "HSE06+D3(BJ)": 6.0}, "note": "Each is that method's lowest state, while the real atom has 4 unpaired electrons (by ASE's table)."}, "notes_on_the_results": {"doubts": ["The search met a structure in which the atom has gone beneath the surface, or displaced or reacted with its atoms, and which is 0.90 eV lower in r²SCAN+rVV10. So any barriers are those of a metastable adatom, and the barrier to that structure, which wasn't calculated, may be lower.", "In r²SCAN+rVV10 a path between sites that is lower than the hop leads down into a rearranged structure, on the corrected potential. It wasn't counted as a hop, so the atom may well sink or react before it hops, and no rates are given.", "At the lowest site the atom lies within the top layers, with six or more of their atoms around it, so it is no ordinary adatom.", "At the lowest site one Ge–H bond has gone from 1.54 to 2.63 Å, with that H 1.72 Å from the adatom. So the adsorption energy includes a partial or whole reaction with the surface, and a hop may break and remake such bonds."]}, "run_times": ["r²SCAN+rVV10 relaxation of a clean slab (80 atoms): 104 s on 16 vCPUs (AMD EPYC).", "search for sites and paths on the learned potential PET-MAD-S v1.6.0 (81 atoms): 3,909 s on 8 vCPUs (Intel Xeon).", "r²SCAN+rVV10 single points that steer the search in the DFT code, 79 runs (81 atoms): 149 to 1,098 s each on 16 vCPUs (AMD EPYC, AMD EPYC 9755, Intel Xeon, Intel Xeon 6975P-C, Intel Xeon Platinum 8488C).", "search for sites and paths on the learned potential PET-MAD-S v1.6.0, corrected to the DFT points so far, 18 runs (81 atoms): 4,142 to 16,294 s each on 16 vCPUs (AMD EPYC, Intel Xeon).", "r²SCAN+rVV10 points that settle a minimum, and its search for lower states, in the DFT code, 9 runs (81 atoms): 507 to 3,128 s each on 16 vCPUs (AMD EPYC, Intel Xeon).", "r²SCAN+rVV10 points that settle a saddle, and its search for lower states, in the DFT code, 10 runs (81 atoms): 226 to 4,696 s each on 16 vCPUs (AMD EPYC, Intel Xeon).", "search for sites between the caps, on the learned potential PET-MAD-S v1.6.0 (81 atoms): 102 s on 16 vCPUs (Intel Xeon).", "search for sites between the caps, on the learned potential PET-OMat-S v1.0.0 (81 atoms): 89 s on 16 vCPUs (AMD EPYC).", "r²SCAN+rVV10 single points that steer the search in the DFT code, 105 runs (81 atoms): 13 to 49 s each on one H100.", "r²SCAN+rVV10 points that settle a saddle, and its search for lower states, in the DFT code, 24 runs (81 atoms): 30 to 230 s each on one H100.", "r²SCAN+rVV10 points that settle a minimum, and its search for lower states, in the DFT code, 2 runs (81 atoms): 40 to 42 s each on one H100.", "r²SCAN+rVV10 single point of a clean slab, with the search for lower states, in the DFT code (80 atoms): 138 s on 16 vCPUs (AMD EPYC).", "r²SCAN+rVV10 states of a free atom in the DFT code (1 atoms): 32 s on 8 vCPUs (AMD EPYC).", "r²SCAN+rVV10 single point of a clean slab, for its band edges, in the DFT code (80 atoms): 9 s on one H200.", "rev-vdW-DF2 relaxation of a clean slab, 2 runs (80 atoms): 44 to 374 s each on 16 vCPUs (AMD EPYC 9755, Intel Xeon 6975P-C).", "rev-vdW-DF2 single point of a clean slab, with the search for lower states, in the DFT code (80 atoms): 160 s on 16 vCPUs (AMD EPYC).", "rev-vdW-DF2 states of a free atom in the DFT code (1 atoms): 27 s on 8 vCPUs (AMD EPYC).", "rev-vdW-DF2 points that settle a minimum, and its search for lower states, in the DFT code (81 atoms): 68 s on one H100.", "PBEsol relaxation of a clean slab, 2 runs (80 atoms): 28 to 129 s each on 16 vCPUs (Intel Xeon).", "PBEsol single point of a clean slab, with the search for lower states, in the DFT code (80 atoms): 98 s on 16 vCPUs (Intel Xeon).", "PBEsol states of a free atom in the DFT code (1 atoms): 14 s on 8 vCPUs (AMD EPYC).", "PBEsol points that settle a minimum, and its search for lower states, in the DFT code (81 atoms): 56 s on one H100.", "HSE06+D3(BJ) single point of a clean slab, with the search for lower states, in the DFT code (80 atoms): 1,901 s on 32 vCPUs (AMD EPYC 9755).", "HSE06+D3(BJ) states of a free atom in the DFT code (1 atoms): 36 s on 8 vCPUs (AMD EPYC).", "HSE06+D3(BJ) single point of a clean slab, for its band edges, in the DFT code (80 atoms): 112 s on 32 vCPUs (AMD EPYC 9755).", "HSE06+D3(BJ) single points, with the search for lower states, in the DFT code (81 atoms): 45 s on one H100."]}